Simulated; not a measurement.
{"formula": "ZnMnSnS4", "space_group": "Imma", "property": "relaxed structure and formation energy", "method": {"name": "r²SCAN", "program": "dft", "known_error": "On magnetic metals in our tests, it missed measured formation enthalpies by 0.08 eV per atom and volumes by 2% on average. Its competing phases and elements may have used any of our builds. Put on one zero, their energies agreed within 0.13 meV per atom in nine of ten, but about one magnetic run in fifty ended in another state."}, "notes": ["A learned potential took the relaxation's first steps, and DFT finished it. No distortion of lower symmetry was looked for, except any that an order of spins or orbitals brings, so the crystal may be unstable against one.", "The values with spin–orbit coupling rest on a further run, with no atom moved and the spins started along c. All the others leave it out.", "The hull is built from a list of measured and predicted phases of these elements, in the same method. Most of those were relaxed by a learned potential and then loosely by DFT, which in a few left the potential's cell as it was.", "In our tests the cohesive energies of 22 transition metals missed by 0.4 eV per atom on average, and a compound carries its elements' errors in proportion.", "A label such as S1 counts that element's sites, in the structure's order.", "Our list of phases has no other structure of this formula, so none was compared.", "r²SCAN can give a metal moments that are too large, or that the real one lacks, and can choose the wrong order."], "caution": "Some of these results are doubtful; see the notes after them.", "structure": {"cell": {"a": 7.331, "b": 7.509, "c": 10.415}, "sites": [["Zn", "4e", 0, 0.25, 0.6458], ["Mn", "4c", 0.25, 0.25, 0.25], ["Sn", "4a", 0, 0, 0], ["S", "8h", 0, 0.0158, 0.2421], ["S", "8i", 0.2454, 0.25, 0.0031]], "relaxed_in": "r²SCAN", "before_relaxation": {"source": "a calculated one from the Alexandria database", "space_group": "Imma", "cell": {"a": 7.323, "b": 7.497, "c": 10.588}, "sites": [["Zn", "4e", 0, 0.25, 0.6421], ["Mn", "4c", 0.25, 0.25, 0.25], ["Sn", "4a", 0, 0, 0], ["S", "8h", 0, 0.0205, 0.2441], ["S", "8i", 0.2499, 0.25, 0.0074]]}}, "values": {"formation_energy_eV_per_atom": -0.771, "energy_above_hull_meV_per_atom": 41, "cohesive_energy_eV_per_atom": 3.6, "band_gap_eV": 0.0, "states_at_fermi_level_per_eV_per_atom": 0.06, "unenhanced_sommerfeld_coefficient_mJ_per_K2_per_mol_of_atoms": 0.13, "density_g_per_cm3": 4.25, "volume_Å3_per_atom": 20.48, "magnetic_order": "antiferromagnetic", "kind_of_order_is_decided_in_this_method": true, "net_moment_μB_per_formula_unit": 0.0, "formation_energy_with_spin_orbit_eV_per_atom": -0.768, "band_gap_with_spin_orbit_eV": 0.0, "states_at_fermi_level_with_spin_orbit_per_eV_per_atom": 0.06, "dimensions_of_bonding": 3, "is_polar": false, "nearest_neighbours_Å": {"Zn–S": 2.31, "Sn–S": 2.52, "Mn–S": 2.54}, "neighbours": {"Zn": "4 S (2 at 2.31 and 2 at 2.43 Å) [ZnS₄ tetrahedron, angles 101 to 119°]", "Mn": "6 S (4 at 2.54 and 2 at 2.57 Å) [MnS₆ octahedron]", "Sn": "6 S (2 at 2.52 and 4 at 2.60 Å) [SnS₆ octahedron]", "S1": "1 Zn at 2.31 Å, 1 Sn at 2.52 Å and 2 Mn at 2.54 Å", "S2": "1 Zn at 2.43 Å, 1 Mn at 2.57 Å and 2 Sn at 2.60 Å"}, "shortest_distances_of_other_pairs_Å": {"Mn–Mn": 3.67, "Mn–Sn": 3.7, "Sn–Sn": 3.75}, "lowest_mixture_of_other_formulas": [{"formula": "SnS2", "space_group": "P-3m1", "share_of_atoms": 0.429, "formation_energy_eV_per_atom": -0.492, "structure_is_from": "the Materials Project"}, {"formula": "MnS", "space_group": "F-43m", "share_of_atoms": 0.286, "formation_energy_eV_per_atom": -1.12, "structure_is_from": "the Materials Project"}, {"formula": "ZnS", "space_group": "F-43m", "share_of_atoms": 0.286, "formation_energy_eV_per_atom": -0.982, "structure_is_from": "the Materials Project"}], "energy_above_that_mixture_meV_per_atom": 41}, "notes_on_the_results": {"notes": ["The states at the Fermi level are averaged over about 0.1 eV. Its bands overlap so little that this average may be what gives it most of them, so they and the Sommerfeld coefficient are only rough.", "Through its 4 S, Zn shares corners with 6 Mn and 6 Sn. Through its 6 S, Mn shares edges with 2 Mn and 4 Sn, and corners with 6 Zn. Through its 6 S, Sn shares edges with 4 Mn and 2 Sn, and corners with 6 Zn.", "The formation energy is relative to hcp Zn, antiferromagnetic δ-Mn (lower in r²SCAN than its usual form), grey Sn and orthorhombic S₈.", "The MnS in the mixture lies 45 meV per atom below its usual form, which is in space group Fm-3m (COD 9008675).", "It has no gap, as the valence and conduction bands overlap, by at least 0.03 eV.", "With spin–orbit coupling it has no gap, as the valence and conduction bands overlap by at least 0.03 eV. Without it there is none, as they overlap by at least 0.03 eV. The two overlaps come from different k-points, so a change in them needn't all be the coupling's.", "Its bands, in r²SCAN, touch or overlap only slightly, and that functional can close a real gap."]}, "run_times": {"relaxation_and_ground_state": ["The learned potential PET-OMat, first guess at the structure, which DFT may not use (14 atoms): 9 s on 4 vCPUs (Intel Xeon).", "r²SCAN single point (14 atoms, 45 k-points, spin-polarised): 15 s on 4 vCPUs (AMD EPYC).", "r²SCAN single point, 12 runs (spin-polarised): from 10 s (14 atoms, 192 k-points, light settings) to 23 s (28 atoms, 96 k-points, light settings) on 16 vCPUs (AMD EPYC), summing to 3.2 min.", "r²SCAN relaxation, 2 runs (spin-polarised): 15 s (14 atoms, 5×5×5 k-mesh, 7 steps) and 23 s (28 atoms, 72 k-points, 5 steps) on 16 vCPUs (AMD EPYC).", "r²SCAN single point with band energies, 3 runs (28 atoms, 150 k-points, spin-polarised): from 23 s (bands at 8 k-points) to 87 s (bands at 107 k-points) on 16 vCPUs (AMD EPYC), summing to 2.3 min.", "r²SCAN single point with density of states (28 atoms, 32 k-points, 256-point k-mesh for the density of states, spin-polarised): 40 s on 16 vCPUs (AMD EPYC).", "r²SCAN+SOC single point with density of states (28 atoms, 32 k-points, 256-point k-mesh for the density of states): 1.8 min on 16 vCPUs (AMD EPYC).", "r²SCAN+SOC single point with band energies (28 atoms, 32 k-points, bands at 14 k-points): 57 s on 16 vCPUs (AMD EPYC).", "Together these used 2.6 vCPU-hours."]}}